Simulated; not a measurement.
{"material": "amorphous Si₇₆C₂₄ at 2.525 g/cm³", "family": "covalent amorphous films", "design": {"base": "Si", "second": "C", "second_percent": 24, "third": null, "third_percent": 0, "fourth": null, "fourth_percent": 0, "packing": 104}, "nominal_atomic_percent": {"C": 24.0, "Si": 76.0}, "method": "One cell of this glass, which learned potentials quenched from the melt and DFT then relaxed. One cell's values scatter about the glass's. Springs hindered gas molecules from forming while it was hot, and where there is Si they also hinder any O from bonding to C or H. The density is an input. So fast a quench leaves far more dangling bonds than a real film has, and the composition may really crystallise or unmix. VASP then calculated the cells in r²SCAN+rVV10 at one k-point, without spin. A cell counts as relaxed if no force is over 0.15 eV/Å. A learned potential proposes how the ions follow a strain or a field, and directions in which it slides are pinned. That can leave one cell's modulus a fifth too high. The moduli are Voigt's averages, an upper bound. Neighbours are counted within 0.4 Å of the sum of their covalent radii but not across four-membered rings, and their means are over the atoms other than hydrogen. The mean bond length averages each kind of bond's median, and leaves out bonds to hydrogen. The formation energy is from the elements' crystals and molecules, whose runs had their own cutoff and k-meshes, with no correction. The electrons' responses are plain r²SCAN's. The spectrum is of independent electrons on a finer mesh, with the empty bands raised by HSE06's shift. The index is at 633 nm, from ε∞ in a finite field, with that spectrum's dispersion. A defect's absorption can pull a cell's index below √ε∞.", "check_against_measurements": {"summary": "Against measurements on deposited films, at their measured densities, this method's mean error, and its root-mean-square error in a change, were: Young's modulus 15% high and 31% (9 cases, and 4 with no value); index 31% high and 76% (10 cases, and 7 with no value); dielectric constant κ 4% low and 23% (13 cases, and 1 with no value). Over amorphous materials of all sorts, they were 1% high and 2% for 50 bond lengths, and 1% high and 13% for 53 coordination numbers. The index did no better than predicting no change. No formation energy or thermal conductivity was compared.", "properties": {"Young's modulus": {"bar": "missed, with an error in a change of 31%, against a bar of 22% and 143% for predicting no change", "least_change_taken_as_resolved": "37%"}, "dielectric constant κ": {"bar": "missed, with an error in a change of 23%, against a bar of 15% and 40% for predicting no change", "least_change_taken_as_resolved": "27%"}, "mean bond length": {"bar": "missed, with an error in a change of 2.7% among films, against a bar of 2% and 22% for predicting no change", "least_change_taken_as_resolved": "4%"}, "mean coordination number": {"bar": "missed, with an error in a change of 13% (15% among films), against a bar of 10% and 69% for predicting no change", "least_change_taken_as_resolved": "17%"}}, "failed": {"refractive index": "an error in a change of 76%, against a bar of 3.5% and 18% for predicting no change"}}, "atoms_in_the_cell": {"C": 24, "Si": 76}, "density_g_per_cm3": 2.525, "youngs_modulus_gpa": 161.872, "mean_coordination": 3.98, "mean_bond_length_angstrom": 2.161, "formation_energy_ev_per_atom": 0.247, "pressure_gpa": -2.796, "bulk_modulus_gpa": 91.113, "shear_modulus_gpa": 67.228, "hse06_gap_between_levels_at_gamma_ev": 0.362, "failures": ["It gave no response to a field. Its gap in r²SCAN is under 0.25 eV, which is too narrow for a finite field."], "structure_from_the_learned_potential": {"cubic_cell_side_angstrom": 11.68, "positions_angstrom": {"C": [[1.053, 6.005, 9.605], [8.664, 8.435, 8.773], [3.399, 10.846, 9.262], [3.296, 4.829, 8.65], [6.169, 6.817, 10.186], [4.128, 9.305, 11.519], [3.594, 6.081, 11.532], [8.994, 5.572, 9.43], [0.924, 0.735, 10.126], [5.938, 9.527, 8.755], [2.053, 3.399, 11.074], [8.246, 6.122, 0.664], [5.611, 7.263, 1.695], [10.937, 11.282, 0.938], [3.383, 7.83, 8.993], [9.74, 10.877, 10.267], [10.362, 7.7, 11.141], [10.797, 4.47, 11.46], [3.506, 0.837, 0.329], [5.197, 3.565, 10.511], [3.651, 1.713, 8.93], [7.444, 9.1, 11.511], [6.032, 0.052, 10.578], [0.931, 9.303, 9.913]], "Si": [[3.048, 10.839, 4.73], [10.097, 9.947, 2.081], [10.283, 4.844, 3.116], [5.329, 5.356, 11.049], [2.855, 9.297, 10.032], [7.05, 0.67, 0.366], [3.913, 7.688, 0.878], [6.785, 0.911, 9.089], [2.397, 4.787, 0.652], [1.685, 7.019, 4.285], [11.294, 6.075, 4.852], [7.585, 10.473, 5.636], [8.044, 2.953, 4.959], [9.608, 5.925, 11.061], [6.122, 8.766, 4.953], [3.465, 3.335, 9.77], [7.469, 6.861, 5.381], [9.758, 7.68, 5.628], [11.659, 4.376, 6.454], [0.599, 0.531, 1.864], [2.21, 0.478, 8.708], [5.568, 5.457, 2.429], [2.61, 4.854, 4.329], [11.121, 0.1, 5.535], [1.454, 11.28, 6.577], [11.516, 2.068, 9.298], [4.236, 0.521, 10.306], [3.644, 4.086, 2.418], [3.534, 2.032, 5.531], [6.581, 1.057, 5.551], [6.332, 3.254, 9.043], [8.876, 11.597, 8.745], [9.456, 3.347, 6.909], [7.751, 6.747, 8.995], [9.465, 0.469, 0.019], [4.896, 4.618, 7.655], [4.381, 1.921, 1.737], [8.628, 3.867, 9.097], [11.451, 1.677, 3.791], [11.6, 10.843, 10.673], [6.269, 6.453, 7.294], [4.855, 1.181, 7.417], [0.027, 5.197, 1.274], [0.532, 4.246, 10.238], [2.424, 7.785, 7.293], [9.417, 2.671, 3.047], [6.578, 4.829, 4.497], [1.721, 8.105, 2.172], [1.651, 5.485, 7.822], [7.055, 4.724, 0.919], [6.105, 2.763, 0.325], [0.018, 7.591, 9.833], [3.988, 9.111, 5.966], [6.872, 7.333, 0.158], [8.99, 6.658, 2.308], [10.269, 1.243, 7.43], [7.771, 9.778, 1.568], [2.086, 10.435, 2.605], [5.974, 11.234, 2.18], [3.872, 10.763, 1.091], [4.81, 0.729, 3.924], [9.903, 2.797, 10.864], [9.773, 9.966, 4.638], [10.304, 8.06, 7.903], [7.645, 9.769, 7.964], [1.334, 2.99, 5.056], [9.074, 9.061, 10.498], [4.605, 10.516, 7.861], [6.806, 8.097, 2.858], [0.666, 9.364, 7.909], [5.239, 7.792, 8.839], [1.774, 1.558, 11.668], [10.988, 7.769, 1.284], [5.921, 9.86, 10.622], [2.898, 6.27, 9.829], [4.529, 4.171, 5.464]]}}, "structure_relaxed_by_dft": {"cubic_cell_side_angstrom": 11.68, "positions_angstrom": {"C": [[1.056, 5.984, 9.59], [8.672, 8.426, 8.751], [3.399, 10.856, 9.27], [3.312, 4.816, 8.631], [6.193, 6.822, 10.202], [4.086, 9.314, 11.504], [3.594, 6.074, 11.495], [8.991, 5.563, 9.426], [0.926, 0.73, 10.102], [5.948, 9.521, 8.775], [2.036, 3.4, 11.073], [8.276, 6.118, 0.716], [5.539, 7.36, 1.68], [10.958, 11.315, 0.918], [3.389, 7.83, 8.958], [9.727, 10.872, 10.269], [10.376, 7.695, 11.129], [10.778, 4.429, 11.437], [3.477, 0.857, 0.34], [5.193, 3.548, 10.547], [3.651, 1.719, 8.939], [7.458, 9.097, 11.511], [6.042, 0.06, 10.63], [0.924, 9.295, 9.883]], "Si": [[3.026, 10.879, 4.756], [10.2, 9.967, 2.077], [10.399, 4.657, 3.151], [5.356, 5.359, 11.055], [2.847, 9.291, 10.002], [7.058, 0.619, 0.469], [3.854, 7.683, 0.829], [6.839, 0.916, 9.157], [2.4, 4.801, 0.631], [1.699, 7.012, 4.342], [11.305, 5.997, 4.853], [7.605, 10.47, 5.621], [8.063, 2.965, 4.931], [9.606, 5.915, 11.064], [6.123, 8.761, 4.989], [3.454, 3.333, 9.778], [7.465, 6.877, 5.373], [9.771, 7.628, 5.599], [0.001, 4.329, 6.487], [0.608, 0.565, 1.866], [2.214, 0.484, 8.716], [5.577, 5.559, 2.48], [2.618, 4.839, 4.374], [11.111, 0.077, 5.523], [1.441, 11.309, 6.59], [11.477, 2.058, 9.288], [4.24, 0.539, 10.328], [3.644, 4.169, 2.423], [3.523, 2.016, 5.607], [6.613, 1.076, 5.532], [6.322, 3.244, 9.045], [8.884, 11.581, 8.724], [9.444, 3.347, 6.89], [7.741, 6.744, 8.994], [9.468, 0.476, 0.021], [4.92, 4.607, 7.659], [4.332, 1.973, 1.754], [8.621, 3.849, 9.078], [11.453, 1.665, 3.798], [11.607, 10.84, 10.645], [6.281, 6.442, 7.29], [4.916, 1.217, 7.476], [11.673, 5.074, 1.279], [0.521, 4.235, 10.207], [2.421, 7.771, 7.24], [9.388, 2.558, 3.012], [6.601, 4.863, 4.484], [1.74, 8.08, 2.173], [1.661, 5.479, 7.801], [7.039, 4.75, 0.97], [6.117, 2.754, 0.401], [0.007, 7.572, 9.79], [4.019, 9.187, 6.004], [6.875, 7.334, 0.202], [9.321, 6.523, 2.244], [10.251, 1.23, 7.396], [7.916, 9.712, 1.541], [2.05, 10.435, 2.623], [5.818, 11.074, 2.233], [3.775, 10.766, 1.055], [4.814, 0.761, 3.914], [9.864, 2.762, 10.841], [9.792, 9.931, 4.64], [10.317, 8.033, 7.88], [7.643, 9.753, 7.955], [1.324, 2.978, 5.05], [9.086, 9.049, 10.479], [4.643, 10.552, 7.918], [6.242, 8.725, 2.735], [0.676, 9.371, 7.864], [5.255, 7.782, 8.83], [1.756, 1.572, 11.646], [11.038, 7.852, 1.263], [5.922, 9.863, 10.626], [2.908, 6.264, 9.797], [4.557, 4.147, 5.468]]}}, "run_times": ["melt and quenches on learned NEPs in LAMMPS, and an anneal on PET-MAD-S 1.6, 6 runs (100 atoms): 3,914 to 5,469 s each on 4 vCPUs (AMD EPYC).", "r²SCAN+rVV10 relaxation in VASP, 6 runs (100 atoms): 258 to 940 s each on 16 vCPUs (AMD EPYC, Intel Xeon).", "r²SCAN response to a field in VASP, 3 runs (100 atoms): 958 to 3,242 s each on 16 vCPUs (AMD EPYC, Intel Xeon).", "r²SCAN+rVV10 force constants in VASP, 3 runs (100 atoms): 370 to 1,051 s each on 16 vCPUs (AMD EPYC, Intel Xeon).", "r²SCAN+rVV10 elastic constants in VASP, 6 runs (100 atoms): 897 to 1,772 s each on 16 vCPUs (AMD EPYC).", "HSE06 levels in VASP, 4 runs (100 atoms): 79 to 142 s each on 16 vCPUs (AMD EPYC, Intel Xeon).", "r²SCAN optical spectrum in VASP, 4 runs (100 atoms): 421 to 785 s each on 16 vCPUs (AMD EPYC).", "r²SCAN response to a field in VASP, with no result: 103 s on 16 vCPUs (AMD EPYC)."]}